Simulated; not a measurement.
{"formula": "Pr2O3", "space_group": "P-3m1", "property": "relaxed structure and ground state", "method": {"name": "BLYP", "program": "our DFT code", "in_general": "The crystal is relaxed with density functional theory in our DFT code, a plane-wave PAW code, using BLYP, a GGA functional, with spin. DFT starts from a learned potential's guess (PET-MAD or PET-OMat) where that lies near the starting structure, and from the starting structure too where the guess goes far. A few collinear magnetic orders are tried wherever a moment survives, and the relaxation keeps the starting symmetry unless such an order lowers it. All this is at 0 K, for perfectly ordered crystals, without zero-point energy, spin–orbit coupling, a Hubbard U or long-range dispersion forces.", "caveats": ["Holding 4f in the core can leave false steps in formation energy against La and Lu, which keep it in the valence. We haven't measured them in BLYP. A frozen 4f shell overstates the lanthanides' contraction. In our r²SCAN tests against measured cells, insulators' volumes were typically 2% too large with Pr or Nd and 1 to 2% too small with Dy to Tm, against 0.5% too large with Y, La or Lu.", "A structure of 1926 has it in P321. This is the accepted one, in P-3m1.", "Our PAW files hold the 4f electrons of Pr in the core, as those of a trivalent ion, so its 4f moments and levels are left out unless a method treats that shell by name."]}, "notes": ["Pr is calculated as trivalent, with its 4f electrons held in the core, so their moment and levels are left out. Its PAW file is pslibrary's, regenerated by Quantum ESPRESSO 7.5's atomic code with an added f projector that was set by agreement with VASP.", "Holding 4f in the core can leave false steps in formation energy against La and Lu, which keep it in the valence. We haven't measured them in BLYP. A frozen 4f shell overstates the lanthanides' contraction. In our r²SCAN tests against measured cells, insulators' volumes were typically 2% too large with Pr or Nd and 1 to 2% too small with Dy to Tm, against 0.5% too large with Y, La or Lu."], "structure": {"cell": {"a": 3.94, "c": 6.277}, "sites": [["Pr", "2d", "1/3", "2/3", 0.25], ["O", "1a", 0, 0, 0], ["O", "2d", "1/3", "2/3", 0.6439]], "relaxed_in": "BLYP", "starting_structure": "a calculated one from the Materials Project", "before_relaxation": {"space_group": "P-3m1", "cell": {"a": 3.889, "c": 6.059}, "sites": [["Pr", "2d", "1/3", "2/3", 0.2472], ["O", "1a", 0, 0, 0], ["O", "2d", "1/3", "2/3", 0.6455]]}}, "values": {"volume_Å3_per_atom": 16.88, "density_g_per_cm3": 6.49, "formation_energy_eV_per_atom": -3.386, "band_gap_eV": 3.78, "least_direct_gap_eV": 4.19, "magnetic_order_without_4f_moments": "none"}, "notes_on_the_results": {"notes": ["Relaxed Pr₂O₃: space group P-3m1, 5 atoms in the primitive cell, 16.88 Å³ per atom, 6.49 g/cm³", "Neighbours: Pr has 7 O (3 at 2.37, 1 at 2.47 and 3 at 2.76 Å). O1 has 6 Pr at 2.76 Å. O2 has 4 Pr (3 at 2.37 and 1 at 2.47 Å). The shortest Pr–Pr distance is 3.88 Å.", "Formation energy: −3.386 eV per atom, from double hcp Pr (space group P6_3/mmc) and O₂ molecules.", "Magnetism: no moments survive from a start with parallel spins. Pr's 4f moment is left out, since its 4f electrons are held in the core.", "Band gap (BLYP): 3.78 eV, indirect, from Γ to K. The least direct gap is 4.19 eV, at K."]}, "run_times": {"this_calculation": ["Our DFT code, BLYP single point, 2 runs (5 atoms): 5 s (450 k-points) and 7 s (144 k-points, spin-polarised) on 4 vCPUs (Intel Xeon).", "Our DFT code, BLYP relaxation (5 atoms, 144 k-points, 9 steps): 16 s on 4 vCPUs (AMD EPYC).", "Our DFT code, BLYP single point with band energies, 2 runs (5 atoms, 144 k-points): 1 s (bands at 8 k-points) and 3 s (bands at 100 k-points) on 4 vCPUs (AMD EPYC).", "Together these used 2.1 vCPU-minutes."]}}